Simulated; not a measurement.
{"material": "amorphous Nd₀.₅Zn₀.₅O₀.₉₁N₀.₂₃ on monolayer WSe₂", "family": "amorphous insulators on monolayer channels", "design": {"channel": "WSe2", "host": "Zn", "guest": "Nd", "share": 0.5, "nitrogen": 0.2}, "what": "one periodic stack of amorphous Nd₀.₅Zn₀.₅O₀.₉₁N₀.₂₃ and monolayer WSe₂, with two interfaces", "formula": "Nd31W12Zn31H8N15O59Se24", "method": "A stack is periodic, with one perfect trigonal prismatic sheet of 12 formula units between the two faces of a film of the insulator. The film was melted and quenched alone by the learned potential PET-MAD, with every mass set to 25 u, and four hydrogens on each face, which extra anions balance (two H₂O in an oxide). Restraints kept it within 21 Å, the anions apart, and each hydrogen on an anion near its face. That potential, with D3's dispersion, laid the sheet on the film and set the stack's height. Then r²SCAN+rVV10 relaxed its atoms for up to about eight steps at Γ, and r²SCAN at one other k-point lined up the sheet and the film's middle by the potentials at their atoms. The insulator's edges are medians over 5 cells of the glass alone, which PET-MAD quenched and r²SCAN relaxed. They are from PBE0 with 1/ε∞ of exact exchange, in one snapshot of PET-MAD's zero-point and 300 K vibrations. The sheet is cut from the 2H crystal, as r²SCAN+rVV10 relaxes that. Its edges are the free sheet's in HSE06, each moved as spin–orbit coupling moves r²SCAN's. The code is our DFT code, but for the crystal, the spin–orbit shifts and the glass's ε∞, which are VASP's.", "check_against_measurements": {"summary": "This method failed its check, against 20 barriers for holes by photoemission on MoS₂ and WS₂ of one or more layers. A change of insulator was 1.31 eV off (root mean square), where 0.5 was allowed and predicting no change gives 1.28. The values were 1.0 eV off, and the worst, one each of TiO₂ and ZnO, 2.5 eV. Three changes of channel on silica were 0.95 eV off, against 0.57. Six conduction edges by internal photoemission were from 0.4 eV too low to 1.4 eV too high. These figures are from before hydrogen was tethered to the anions in the melt. The channel's gap, which the barrier for electrons subtracts, is unchecked, as are the density, the permittivity and the bonds.", "properties": {}}, "known_limit": "Where our DFT code holds a lanthanide's 4f shell in the core, it uses pslibrary's PAW files with an added f projector. That projector was set by agreement with VASP, so a repeat in VASP isn't wholly independent.", "caveats": ["The barriers rest on the dipoles of the film's faces, which the potential and the assumed amount of hydrogen set, and the standard errors leave that out. The potential feels no long-range field, and nothing keeps a film unpolarised. So a stack's barriers are for the film's middle, between faces whose own can differ by 2 eV. An insulator that is grown on a sheet may meet it quite differently, and its screening of the sheet's gap isn't included.", "A stack has a gap if r²SCAN gives it over 0.3 eV at its one k-point. The others are averaged in, and the mean is unsound if they are the majority.", "The learned potential treated Nd as La. DFT has Nd with its 4f shell in the core, so the edges leave out any 4f levels.", "By our own rule, a cell is partly crystallised if its cations' strongest Bragg peak is over half a perfect crystal's. Glassy ones have 0.15 to 0.4 of it, and some lie between.", "The hybrid's gaps of these glasses can miss those of real films by about 2 eV either way. Silica's is 9.9 eV against a measured 8.9 (Afanas'ev and Stesmans, 2000).", "The quick quench leaves defects in some films, such as molecules of water, or silicon with under four anions."], "this_stack": {"electron_barrier_ev": 1.53, "hole_barrier_ev": -0.158, "r2scan_gap_at_one_k_point_ev": 0.644}, "mean_of_all_stacks": {"electron_barrier_ev": 1.519, "hole_barrier_ev": -0.146, "percent_with_a_gap": 81.25}, "partly_crystallised": false, "strongest_bragg_peak_of_the_cations": 0.166, "closest_pair_across_without_hydrogen": {"atoms": "Se–Zn", "angstrom": 2.88}, "hydrogens_on_no_anion": 0, "oxygens_with_two_or_more_hydrogens": 0, "quench_ps": 16.2, "structure_from_learned_potential": {"lattice_angstrom": [[11.424, 0.0, 0.0], [-5.712, 9.894, 0.0], [0.0, 0.0, 26.645]], "sites_fractional": [["W", 0.1939, 0.676, 0.0612], ["Se", 0.8583, 0.3394, 0.9999], ["Se", 0.86, 0.3384, 0.1229], ["W", 0.3577, 0.0036, 0.0622], ["Se", 0.0253, 0.6748, 0.9998], ["Se", 0.0273, 0.6714, 0.1253], ["W", 0.1914, 0.1725, 0.0624], ["Se", 0.8571, 0.8393, 0.0035], ["Se", 0.8592, 0.8408, 0.1266], ["W", 0.3644, 0.5069, 0.0615], ["Se", 0.0241, 0.169, 0.999], ["Se", 0.0272, 0.1756, 0.1253], ["W", 0.5264, 0.8395, 0.0629], ["Se", 0.1956, 0.5068, 0.0001], ["Se", 0.1957, 0.507, 0.1207], ["W", 0.5261, 0.3402, 0.062], ["Se", 0.1911, 0.0045, 0.0004], ["Se", 0.1934, 0.007, 0.1254], ["W", 0.6916, 0.6713, 0.0643], ["Se", 0.359, 0.3379, 0.9996], ["Se", 0.3594, 0.3393, 0.1245], ["W", 0.859, 0.0085, 0.0637], ["Se", 0.5305, 0.6751, 0.0004], ["Se", 0.5244, 0.672, 0.1259], ["W", 0.6917, 0.1705, 0.062], ["Se", 0.3614, 0.84, 0.9997], ["Se", 0.3583, 0.8381, 0.1245], ["W", 0.8594, 0.5072, 0.0623], ["Se", 0.5254, 0.1714, 0.9999], ["Se", 0.5242, 0.1715, 0.1233], ["W", 0.0263, 0.8394, 0.0639], ["Se", 0.693, 0.5077, 0.0002], ["Se", 0.6922, 0.5034, 0.1256], ["W", 0.0255, 0.336, 0.0608], ["Se", 0.6927, 0.0051, 1.0], ["Se", 0.6908, 0.0068, 0.1261], ["N", 0.9661, 0.6191, 0.279], ["N", 0.1715, 0.5161, 0.565], ["O", 0.9968, 0.8592, 0.9004], ["O", 0.5031, 0.7565, 0.7375], ["O", 0.7668, 0.2558, 0.8789], ["O", 0.5261, 0.1275, 0.4677], ["O", 0.6417, 0.9612, 0.2822], ["Nd", 0.3133, 0.4705, 0.4145], ["Nd", 0.422, 0.7685, 0.3131], ["O", 0.3653, 0.8744, 0.2429], ["Nd", 0.6934, 0.1161, 0.3492], ["O", 0.9996, 0.7671, 0.503], ["Zn", 0.1495, 0.4838, 0.7043], ["Zn", 0.8245, 0.0498, 0.5563], ["Nd", 0.2369, 0.1259, 0.3693], ["O", 0.5034, 0.134, 0.693], ["N", 0.0619, 0.063, 0.4462], ["Zn", 0.7895, 0.4025, 0.8358], ["O", 0.7743, 0.7763, 0.7014], ["O", 0.8123, 0.989, 0.8379], ["Nd", 0.6242, 0.8048, 0.4331], ["O", 0.3342, 0.3055, 0.7801], ["Nd", 0.2312, 0.3338, 0.62], ["O", 0.2358, 0.8172, 0.5644], ["Zn", 0.5559, 0.5148, 0.5588], ["Zn", 0.5388, 0.5613, 0.3112], ["Nd", 0.3109, 0.0293, 0.6315], ["Zn", 0.1098, 0.6228, 0.3113], ["Zn", 0.25, 0.5103, 0.9072], ["O", 0.5794, 0.4196, 0.322], ["N", 0.8797, 0.5591, 0.6997], ["Zn", 0.6338, 0.8009, 0.558], ["Nd", 0.1363, 0.8102, 0.8493], ["Nd", 0.9337, 0.9326, 0.6473], ["Zn", 0.9497, 0.2222, 0.7104], ["Zn", 0.3718, 0.7494, 0.8559], ["O", 0.6182, 0.3876, 0.5215], ["N", 0.6848, 0.3442, 0.7758], ["Nd", 0.7226, 0.9284, 0.7606], ["Zn", 0.1301, 0.8192, 0.3841], ["Zn", 0.8679, 0.4149, 0.7401], ["O", 0.1925, 0.5354, 0.3413], ["O", 0.6413, 0.67, 0.5138], ["O", 0.7501, 0.1156, 0.7128], ["O", 0.7496, 0.4197, 0.4122], ["O", 0.0532, 0.1131, 0.2569], ["O", 0.0083, 0.6359, 0.4084], ["Zn", 0.6164, 0.3287, 0.5951], ["Nd", 0.497, 0.3351, 0.7181], ["O", 0.9193, 0.482, 0.5149], ["O", 0.1733, 0.9001, 0.7014], ["Nd", 0.9772, 0.4773, 0.6077], ["Zn", 0.0628, 0.0956, 0.5227], ["Zn", 0.9341, 0.9183, 0.396], ["O", 0.7612, 0.2853, 0.5944], ["Zn", 0.4225, 0.0058, 0.4065], ["O", 0.2808, 0.1972, 0.6742], ["O", 0.4874, 0.1273, 0.5723], ["N", 0.7475, 0.9294, 0.6106], ["O", 0.4546, 0.6854, 0.5898], ["Zn", 0.2965, 0.7139, 0.6106], ["Zn", 0.7763, 0.586, 0.6477], ["O", 0.4936, 0.1513, 0.3579], ["N", 0.2491, 0.6944, 0.7982], ["Zn", 0.4867, 0.2341, 0.2896], ["O", 0.9919, 0.8576, 0.7949], ["Nd", 0.8588, 0.4092, 0.2418], ["Zn", 0.5662, 0.3351, 0.3902], ["Zn", 0.9381, 0.1344, 0.4431], ["Zn", 0.6322, 0.1671, 0.75], ["Zn", 0.3476, 0.5725, 0.5322], ["N", 0.5892, 0.4717, 0.6282], ["O", 0.1053, 0.1432, 0.8417], ["Nd", 0.9633, 0.4208, 0.3892], ["Nd", 0.1434, 0.3471, 0.2848], ["N", 0.6167, 0.2164, 0.2461], ["Zn", 0.072, 0.3717, 0.5192], ["Zn", 0.0756, 0.8489, 0.5659], ["Nd", 0.3968, 0.2237, 0.5033], ["O", 0.3605, 0.4003, 0.5385], ["Zn", 0.0839, 0.5303, 0.8111], ["O", 0.1876, 0.2919, 0.3609], ["Nd", 0.1364, 0.6575, 0.4862], ["O", 0.7155, 0.7128, 0.2924], ["O", 0.3575, 0.8877, 0.8882], ["O", 0.3897, 0.5432, 0.2657], ["O", 0.8042, 0.9787, 0.3715], ["Nd", 0.1598, 0.0696, 0.7531], ["O", 0.4045, 0.3134, 0.425], ["Nd", 0.5483, 0.6695, 0.6673], ["Nd", 0.1762, 0.8894, 0.2645], ["O", 0.5219, 0.9142, 0.3863], ["Nd", 0.7429, 0.2583, 0.4992], ["Nd", 0.5018, 0.0904, 0.8593], ["Zn", 0.2955, 0.2104, 0.8447], ["Nd", 0.3625, 0.8572, 0.7351], ["O", 0.9054, 0.3017, 0.3076], ["Nd", 0.8369, 0.934, 0.2886], ["O", 0.4899, 0.6391, 0.3694], ["Zn", 0.5382, 0.0246, 0.2403], ["N", 0.9532, 0.1862, 0.5177], ["N", 0.418, 0.6139, 0.8746], ["O", 0.2978, 0.0337, 0.8148], ["O", 0.0875, 0.4275, 0.8743], ["Nd", 0.8089, 0.6459, 0.7679], ["O", 0.3855, 0.6928, 0.4744], ["Nd", 0.4334, 0.9246, 0.5127], ["O", 0.9488, 0.7357, 0.6188], ["O", 0.8277, 0.2071, 0.4234], ["Nd", 0.6389, 0.0726, 0.636], ["O", 0.0734, 0.4445, 0.2227], ["O", 0.3223, 0.4864, 0.6904], ["N", 0.0338, 0.8933, 0.3403], ["Zn", 0.9536, 0.9511, 0.8502], ["Nd", 0.8264, 0.6311, 0.3434], ["Nd", 0.9615, 0.2271, 0.837], ["O", 0.4267, 0.8865, 0.647], ["O", 0.5747, 0.5534, 0.7515], ["O", 0.6501, 0.9551, 0.5106], ["O", 0.9389, 0.5809, 0.8291], ["Nd", 0.3795, 0.5341, 0.7825], ["O", 0.1166, 0.4458, 0.4505], ["O", 0.0344, 0.3231, 0.6497], ["Zn", 0.1108, 0.9324, 0.4672], ["N", 0.2569, 0.9098, 0.444], ["O", 0.7854, 0.7351, 0.416], ["O", 0.5527, 0.0, 0.7898], ["O", 0.2458, 0.809, 0.3313], ["O", 0.4444, 0.2595, 0.8878], ["Zn", 0.0516, 0.7165, 0.685], ["N", 0.016, 0.3796, 0.7593], ["O", 0.2899, 0.1223, 0.2834], ["N", 0.1438, 0.0495, 0.5753], ["Nd", 0.793, 0.5931, 0.4786], ["O", 0.1689, 0.6393, 0.6679], ["O", 0.9625, 0.0621, 0.7229], ["H", 0.1324, 0.5087, 0.198], ["H", 0.1414, 0.1176, 0.2611], ["H", 0.5915, 0.2395, 0.212], ["H", 0.4223, 0.5536, 0.2317], ["H", 0.9605, 0.8572, 0.9331], ["H", 0.7982, 0.2869, 0.9128], ["H", 0.446, 0.3089, 0.9173], ["H", 0.4964, 0.6484, 0.8991]]}, "structure_after_r2scan": {"lattice_angstrom": [[11.424, 0.0, 0.0], [-5.712, 9.894, 0.0], [0.0, 0.0, 26.645]], "sites_fractional": [["W", 0.1986, 0.6204, 0.062], ["Se", 0.8641, 0.2866, 0.9996], ["Se", 0.8634, 0.2854, 0.1247], ["W", 0.3634, 0.9514, 0.0621], ["Se", 0.0312, 0.6211, 0.9994], ["Se", 0.0317, 0.6207, 0.1246], ["W", 0.1971, 0.1196, 0.0625], ["Se", 0.8617, 0.7852, 0.0016], ["Se", 0.8649, 0.7877, 0.126], ["W", 0.3657, 0.4533, 0.0623], ["Se", 0.0305, 0.1189, 0.9994], ["Se", 0.0313, 0.1208, 0.1255], ["W", 0.5303, 0.7864, 0.0628], ["Se", 0.1988, 0.4529, 0.9997], ["Se", 0.1993, 0.4529, 0.1243], ["W", 0.5304, 0.2854, 0.0623], ["Se", 0.1976, 0.9532, 0.9995], ["Se", 0.198, 0.9533, 0.1255], ["W", 0.6971, 0.6192, 0.0638], ["Se", 0.3637, 0.286, 0.9998], ["Se", 0.3644, 0.2862, 0.1253], ["W", 0.8642, 0.9541, 0.0629], ["Se", 0.5327, 0.6207, 0.0004], ["Se", 0.5299, 0.6197, 0.1259], ["W", 0.6965, 0.1193, 0.062], ["Se", 0.365, 0.7862, 0.9992], ["Se", 0.3634, 0.7858, 0.1256], ["W", 0.8646, 0.4534, 0.0623], ["Se", 0.5296, 0.1187, 0.999], ["Se", 0.5293, 0.1173, 0.1244], ["W", 0.0313, 0.7875, 0.0626], ["Se", 0.6972, 0.4536, 0.0], ["Se", 0.6977, 0.4515, 0.1256], ["W", 0.031, 0.286, 0.0622], ["Se", 0.6972, 0.9527, 0.9997], ["Se", 0.697, 0.9539, 0.1255], ["N", 0.9578, 0.6332, 0.2808], ["N", 0.1729, 0.547, 0.5628], ["O", 0.0132, 0.8793, 0.8975], ["O", 0.5031, 0.7559, 0.7349], ["O", 0.7546, 0.2441, 0.8694], ["O", 0.5331, 0.1528, 0.4639], ["O", 0.6374, 0.9922, 0.294], ["Nd", 0.3068, 0.4915, 0.4148], ["Nd", 0.4208, 0.7972, 0.3213], ["O", 0.3639, 0.8974, 0.2482], ["Nd", 0.6817, 0.1364, 0.3649], ["O", 0.996, 0.7833, 0.5061], ["Zn", 0.1561, 0.4872, 0.701], ["Zn", 0.8305, 0.0644, 0.5563], ["Nd", 0.2265, 0.1507, 0.3725], ["O", 0.5211, 0.165, 0.6828], ["N", 0.0681, 0.0853, 0.4485], ["Zn", 0.7866, 0.4045, 0.8309], ["O", 0.7765, 0.7829, 0.6995], ["O", 0.8103, 0.9875, 0.8292], ["Nd", 0.6165, 0.8141, 0.4385], ["O", 0.3391, 0.3109, 0.7779], ["Nd", 0.2351, 0.3289, 0.6199], ["O", 0.2455, 0.8431, 0.5635], ["Zn", 0.5596, 0.5286, 0.5594], ["Zn", 0.5364, 0.5912, 0.3133], ["Nd", 0.3216, 0.0412, 0.6308], ["Zn", 0.1052, 0.6459, 0.314], ["Zn", 0.2299, 0.4891, 0.8925], ["O", 0.5754, 0.4471, 0.3213], ["N", 0.892, 0.5682, 0.6944], ["Zn", 0.6352, 0.8149, 0.5588], ["Nd", 0.1377, 0.8168, 0.8419], ["Nd", 0.9349, 0.9454, 0.6455], ["Zn", 0.95, 0.2268, 0.7044], ["Zn", 0.3643, 0.7449, 0.8567], ["O", 0.6229, 0.4061, 0.5226], ["N", 0.6871, 0.353, 0.7696], ["Nd", 0.7217, 0.9314, 0.7523], ["Zn", 0.1239, 0.839, 0.3898], ["Zn", 0.8688, 0.4182, 0.7349], ["O", 0.1856, 0.5567, 0.3451], ["O", 0.6422, 0.6831, 0.5135], ["O", 0.7511, 0.1202, 0.7085], ["O", 0.7476, 0.4543, 0.4059], ["O", 0.032, 0.1416, 0.264], ["O", 0.9993, 0.6578, 0.4132], ["Zn", 0.6183, 0.3392, 0.5981], ["Nd", 0.5017, 0.348, 0.7153], ["O", 0.9155, 0.496, 0.5152], ["O", 0.1923, 0.9139, 0.7019], ["Nd", 0.9795, 0.4854, 0.6091], ["Zn", 0.0713, 0.1214, 0.5233], ["Zn", 0.9331, 0.9293, 0.4053], ["O", 0.7649, 0.2963, 0.5962], ["Zn", 0.4092, 0.0274, 0.4065], ["O", 0.2868, 0.2031, 0.6751], ["O", 0.4946, 0.1393, 0.5688], ["N", 0.7518, 0.9438, 0.6107], ["O", 0.4609, 0.694, 0.592], ["Zn", 0.2993, 0.725, 0.6086], ["Zn", 0.7857, 0.6039, 0.6457], ["O", 0.4886, 0.1732, 0.3578], ["N", 0.2436, 0.6931, 0.7987], ["Zn", 0.4788, 0.2593, 0.2904], ["O", 0.9961, 0.8609, 0.789], ["Nd", 0.8491, 0.4153, 0.2509], ["Zn", 0.5597, 0.3606, 0.3896], ["Zn", 0.9288, 0.1476, 0.4441], ["Zn", 0.6301, 0.1736, 0.7437], ["Zn", 0.3493, 0.5865, 0.5345], ["N", 0.5945, 0.4853, 0.6297], ["O", 0.1065, 0.1493, 0.8354], ["Nd", 0.9622, 0.4478, 0.3936], ["Nd", 0.1353, 0.3764, 0.2891], ["N", 0.6058, 0.2434, 0.243], ["Zn", 0.0739, 0.3922, 0.5196], ["Zn", 0.0832, 0.8728, 0.5666], ["Nd", 0.4055, 0.2453, 0.5028], ["O", 0.36, 0.4103, 0.5425], ["Zn", 0.0752, 0.529, 0.8081], ["O", 0.179, 0.3134, 0.3622], ["Nd", 0.1346, 0.6754, 0.4911], ["O", 0.714, 0.7456, 0.297], ["O", 0.3549, 0.8882, 0.8877], ["O", 0.3765, 0.569, 0.2707], ["O", 0.8028, 0.006, 0.387], ["Nd", 0.1663, 0.0785, 0.7493], ["O", 0.3971, 0.3336, 0.4259], ["Nd", 0.5511, 0.6674, 0.6658], ["Nd", 0.176, 0.915, 0.2729], ["O", 0.5132, 0.9307, 0.3943], ["Nd", 0.7407, 0.2727, 0.5052], ["Nd", 0.4957, 0.0842, 0.8519], ["Zn", 0.2972, 0.2132, 0.8419], ["Nd", 0.3588, 0.8475, 0.7312], ["O", 0.8972, 0.3183, 0.315], ["Nd", 0.8327, 0.9673, 0.3041], ["O", 0.4845, 0.6626, 0.3726], ["Zn", 0.5344, 0.0528, 0.2499], ["N", 0.9535, 0.2053, 0.5175], ["N", 0.4059, 0.6017, 0.8719], ["O", 0.2948, 0.0369, 0.8128], ["O", 0.056, 0.4075, 0.8755], ["Nd", 0.8159, 0.6495, 0.7621], ["O", 0.3884, 0.7103, 0.4769], ["Nd", 0.4358, 0.9465, 0.5088], ["O", 0.9609, 0.7593, 0.6206], ["O", 0.8293, 0.2425, 0.4293], ["Nd", 0.6394, 0.0792, 0.6325], ["O", 0.0533, 0.4478, 0.2181], ["O", 0.3305, 0.4862, 0.6896], ["N", 0.0282, 0.9156, 0.3446], ["Zn", 0.9564, 0.9555, 0.8433], ["Nd", 0.8204, 0.6538, 0.3448], ["Nd", 0.9564, 0.2225, 0.8256], ["O", 0.4272, 0.9011, 0.646], ["O", 0.5845, 0.5633, 0.752], ["O", 0.6505, 0.9719, 0.5124], ["O", 0.9358, 0.5858, 0.8275], ["Nd", 0.3873, 0.5394, 0.7779], ["O", 0.1195, 0.4737, 0.4519], ["O", 0.044, 0.335, 0.6464], ["Zn", 0.1139, 0.9525, 0.472], ["N", 0.2564, 0.9246, 0.4487], ["O", 0.7783, 0.7491, 0.4177], ["O", 0.5457, 0.0028, 0.7818], ["O", 0.2414, 0.8306, 0.3371], ["O", 0.442, 0.2495, 0.887], ["Zn", 0.0626, 0.733, 0.6826], ["N", 0.0174, 0.3818, 0.7555], ["O", 0.2803, 0.1433, 0.2861], ["N", 0.1514, 0.076, 0.5783], ["Nd", 0.7962, 0.6091, 0.4776], ["O", 0.1813, 0.6521, 0.6702], ["O", 0.9681, 0.0703, 0.7203], ["H", 0.1097, 0.5418, 0.2093], ["H", 0.1146, 0.1356, 0.2656], ["H", 0.5706, 0.2555, 0.2092], ["H", 0.4056, 0.5822, 0.2361], ["H", 0.9405, 0.8234, 0.9199], ["H", 0.7968, 0.2703, 0.9021], ["H", 0.4961, 0.3428, 0.8964], ["H", 0.4774, 0.6222, 0.8985]]}, "definitions": "The barrier for holes is the channel's valence edge less the insulator's, and that for electrons is the insulator's conduction edge less the channel's. By our own rule, the glass's valence edge passes over one filled level for every 20 anions, which in oxides usually puts it 0.2 to 0.7 eV under the highest, and with nitrogen can put it further. Its conduction edge passes over up to as many empty levels that are spread over fewer than ten atoms.", "run_times": ["r²SCAN and HSE06 on the channel in our DFT code, 2 runs (3 to 12 atoms): 24 to 45 s each on 16 vCPUs (AMD EPYC, Intel Xeon).", "melt, quench and vibrations of the glass with PET-MAD, 6 runs (111 atoms): 987 to 1,291 s each on 4 vCPUs (Intel Xeon).", "r²SCAN relaxation of the glass in our DFT code, with no result: 482 s on 16 vCPUs (AMD EPYC).", "r²SCAN relaxation of the glass in our DFT code, 5 runs (111 atoms): 195 to 603 s each on 16 vCPUs (AMD EPYC).", "levels of the glass in our DFT code, once with HSE06 and twice with dielectric-dependent PBE0, 5 runs (111 atoms): 433 to 662 s each on 16 vCPUs (AMD EPYC, Intel Xeon).", "melt and quench of the film with PET-MAD, 16 runs (144 atoms): 1,011 to 2,957 s each on 4 vCPUs (AMD EPYC, Intel Xeon).", "relaxation of the sheet on the film with PET-MAD and D3, 16 runs (180 atoms): 258 to 596 s each on 4 vCPUs (AMD EPYC, Intel Xeon).", "r²SCAN+rVV10 relaxation of the stack in our DFT code, 16 runs (180 atoms): 125 to 251 s each on 16 vCPUs (AMD EPYC)."]}